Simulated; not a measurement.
{"film": "amorphous In–Ga–Zn oxide (In:Ga:Zn = 2:3:1)", "defect": "one H in an oxygen vacancy", "series": "Single H atoms in oxygen vacancies in amorphous In–Ga–Zn oxide (In:Ga:Zn = 2:3:1), from site to site", "method": "Plane-wave PAW DFT in our DFT code, at the one k-point (¼, ¼, ¼) and at the film's own fixed lattice. r²SCAN found the structures, with the middle of a smooth cutoff at 330 eV in the searches and then at 540 eV. HSE06, DD-PBE0 and HISS are single points at those structures, at 510 eV. DD-PBE0 has 1/ε∞ = 0.282 of exact exchange, by the film's calculated ε∞, and HISS is a double range-separated hybrid. An even number of electrons was relaxed without spin, and then tested for a lower magnetic state in r²SCAN, but in the hybrids only at saddles with a narrow gap. \"HSE06, relaxed\" is no single point, but has each structure converged again in HSE06. At each charge DFT relaxed starting structures about the site, and for a full shell that stayed there a learned potential proposed more. The lowest form at the site was taken, which needn't be the lowest in the cell. Where hops were searched, it then settled, step by step, into any lower minimum that it reaches with its electrons kept, either over less than 0.2 eV or, if that minimum is no hop away, by a way no higher than its lowest hop. Values are for the settled form unless they say otherwise. Only forms with the H on metal were searched, and a hydroxyl beside trapped electrons may lie lower. Further electrons count as the defect's if a metal within 4.2 Å of the H has a good share of them, so their trap may be a new bond beside it. Some starts at −1 moved metals or an O by 1 to 3 Å to make room for one, and how fast such a form arises is unknown. The learned potential followed up only the first round of those starts, and only where that gave a new or lower form. A formation energy has the Fermi level at the conduction edge, counts O from ½O₂ and H from ½H₂ at rest, and has Kumagai and Oba's correction for a charge's images. A level (q/q′) is the Fermi level at which those charges tie. Levels are counted from the same method's conduction edge in the perfect cell, with its atoms at rest, so a negative one is in the gap and a positive one in the band. That edge is at Γ, from a 2×2×2 mesh. Electrons that spread over more than a quarter of the atoms are the band's, and give no value. Atoms' shares and charges, lengths and harmonic wavenumbers are r²SCAN's. A free energy adds the ideal gas and three modes for each atom that comes or goes, and no other change in the film's vibrations or edges. To see whether the glass itself had relaxed, each full shell's form was undone, with any missing O put back in the best of up to 25 holes. A form one hop away wasn't, and may include such a gain. It's the end of one of the lowest few hops, and others may end lower. In, Ga and Zn count as bonded to O within 2.65, 2.35 and 2.5 Å, and to H within 2.45, 2.2 and 2.25. A bond to O is broken or made if it passes that by 0.15 Å on both sides. Coordinates are in Å from the O, the vacant site, the H or the middle of two H.", "film's_making": "The film is modelled by 8 cubic, periodic and stoichiometric cells of 174 atoms, with no surface and no hydrogen of their own. A learned potential cooled each from a melt, at 10 K/ps from 1,900 to 700 K, at no pressure. r²SCAN relaxed the cells to zero pressure, though a cube keeps a shear stress of about 1 GPa, and aged them: it put a vacancy (neutral, and +2) or a proton at each O, or a hydride beside each metal atom, relaxed, undid that and relaxed again, and kept any form that was over 0.04 eV lower with no O–O or metal–metal bond. A wider search can still find lower ones. A sputtered or ALD film isn't made so, and its structure may differ.", "known_errors": "At 34 sites r²SCAN's search was repeated with twice the effort and another seed. Of their 60 forms, 49 kept their energy within 0.05 eV. Seven came out lower, by up to 0.4 eV (about 30% of r²SCAN's gap), and four higher, by up to 0.75. Forms in five compositions were relaxed again in cells eight times as large, in r²SCAN at the lower cutoff and with no new search. Some bare vacancies then gave their electrons to the band, and fell by 0.4 to 1.5 eV (30% of r²SCAN's gap or more), so the small cell can hold forms that a film wouldn't. They were all three neutral ones whose filled level lay within 0.3 eV of the conduction edge, three of 13 from there to 0.7, and seven of nine at +1 within 0.6, but none of 13 deeper forms. With electrons kept at the defect, 39 levels moved by 0.05 eV (root mean square; 4% of that gap), and 81 formation energies by 0.06, but 20 others, in which more than five atoms move over 0.5 Å, by 0.18 (15%). At the same structures, 16 r²SCAN levels differed in VASP by 0.04 eV, and 40 formation energies by 0.07 (root mean squares; 3 and 5% of the gap). From each method's conduction edge, 29 levels lay on average 0.57 eV higher in r²SCAN than in the RPA with G₀W₀'s edge, and 0.40 higher in HSE06 (19 and 14% of G₀W₀'s gap). DD-PBE0's and HISS's differed from the RPA's by 2 and 5% of it (root mean squares), though their gaps are 17% wider. Those tests were made before starts that rearrange the film were added at −1. With about twice the starts, that form's energy then stayed within 0.05 eV at 11 of 16 sites, fell at two, by up to 0.7 eV (about half of r²SCAN's gap), and rose at three, by up to 0.5. In cells eight times as large, 20 forms with two electrons trapped beside one H were relaxed again too. Five of the nine whose filled level lay over r²SCAN's conduction edge or within 0.3 eV of it gave them to the band, but none of 11 deeper ones. With their electrons kept, their levels moved by 0.05 eV (root mean square; 3% of r²SCAN's gap). ", "lab_check": "We found no measured thermodynamic level or formation energy of this defect in an amorphous film, so those and their trends with composition are unchecked. In crystalline ZnO, r²SCAN makes H on an O site a shallow donor, as is observed. Five of hydrogen's harmonic wavenumbers in crystalline ZnO and In₂O₃ were 5.3% from measured ones in r²SCAN (root mean square, with the stretches' anharmonicity taken out), which just misses our bar of 5%. This defect's two were 8% low and 5% high. HSE06's gap of amorphous InGaZnO₄ is 21% under measured ones, and DD-PBE0's and HISS's are 8 to 9% over.", "cell": {"atoms": "In24 Ga36 Zn12 O102", "side_Å": 12.98, "film's_density_g/cm³": 5.81}, "site": "cell 2, site 117 (InGa2), an O that was chosen at random, apart from its cell's others", "that_O_in_the_perfect_film": {"its_metals_(and_how_many_O_each_has)": "Ga at 1.84 Å (4 O), Ga at 1.84 Å (5 O), In at 2.21 Å (6 O)", "Bader_charge_e": -1.28, "electron's_potential_energy_over_the_mean_at_O_eV": 0.27, "atoms_within_3.5_Å_xyz": "O 0.00 0.00 0.00; Ga -0.06 -1.49 -1.08; Ga -1.06 0.01 1.50; In -1.14 1.26 -1.43; O -2.57 0.55 0.16; O -1.44 -0.74 -2.14; O 0.61 0.31 2.64; O -0.16 2.90 -0.70; O 1.98 1.06 -1.99; O 1.55 -1.86 -1.85; O -1.75 -1.68 1.89; O -0.74 -3.02 -0.39; O 2.86 -1.00 0.96"}, "cell's_gap_eV": {"r²SCAN": 1.59, "HSE06": 2.67, "DD-PBE0": 3.68, "HISS": 3.64, "HSE06, relaxed": 2.68}, "calculated_static_permittivity_in_the_correction": 12.9, "charges": [{"charge": "+1", "starting_structures": "28", "hydrogen_is": "H on metal", "hydrogen": [{"nearest_O_Å": 2.492, "its_metals": "Ga at 1.61 Å (4 O), In at 2.19 Å (5 O)", "Bader_charge_e": -0.42}], "from_the_chosen_site_Å": 0.27, "film's_change": {"furthest_move": "Ga by 1.06 Å", "move_over_0.5_Å": "2 Ga, 2 Zn and 1 O", "bonds_broken": "2 Ga–O and 2 Zn–O", "bonds_made": "2 Ga–O and 2 Zn–O"}, "atoms_within_3.5_Å_xyz": "H 0.00 0.00 0.00; Ga -0.91 -0.10 1.32; In -1.08 0.96 -1.65; O -2.46 0.39 -0.01; O 0.74 0.18 2.47; O -0.10 2.61 -0.86; O -1.46 -1.05 -2.29; O -1.53 -1.76 1.81; O 2.07 0.84 -2.13; Ga -0.15 -2.40 -2.02; O 2.88 -1.04 0.78; O -0.73 -3.19 -0.50; O 1.61 -2.03 -2.10; O -1.78 0.70 2.93", "H's_wavenumbers_cm⁻¹": [1661, 974, 617], "formation_energy_eV": {"r²SCAN": 2.79, "HSE06": 2.92, "DD-PBE0": 3.39, "HISS": 3.67, "HSE06, relaxed": 2.96}, "of_which_the_images'_correction_in_r²SCAN_eV": 0.06, "to_add_for_a_free_energy_eV": {"for its O, against 0.2 bar of O₂": {"100 °C": -0.41}, "for its H, against 0.05 bar of H₂": {"100 °C": 0.32}, "note": "Those two gases can't be in equilibrium together. In H₂, water sets a far lower potential for O, which wasn't calculated."}}, {"charge": "0", "starting_structures": "11, of which 7 gave electrons to the conduction band", "hydrogen_is": "H on metal", "hydrogen": [{"nearest_O_Å": 2.527, "its_metals": "Ga at 1.62 Å (3 O), Ga at 1.93 Å (4 O)", "Bader_charge_e": -0.46}], "trapped_electrons": {"of_the_highest_filled_level": "Zn with 3 O has 25% (and gains 0.32 e), Zn with 3 O has 19% (and gains 0.23 e)", "closest_of_those_metals": "Zn–Zn at 2.71 Å, against 3.00 in the perfect film"}, "from_the_chosen_site_Å": 0.63, "film's_change": {"furthest_move": "O by 1.54 Å", "move_over_0.5_Å": "6 O, 1 In and 1 Ga", "bonds_broken": "4 In–O, 1 Ga–O and 3 Zn–O", "bonds_made": "3 In–O and 1 Zn–O"}, "trapped_electrons'_Kohn–Sham_level_eV": {"r²SCAN": -0.14, "HSE06": -0.62, "DD-PBE0": -1.52, "HISS": -1.18, "HSE06, relaxed": -0.73}, "formation_energy_eV": {"r²SCAN": 4.8, "HSE06": 4.75, "DD-PBE0": 4.81, "HISS": 5.12, "HSE06, relaxed": 4.74}}, {"charge": "−1", "starting_structures": "104, of which 55 gave electrons to the conduction band, 3 trapped their charge elsewhere in the film and 2 went to another place or bonding", "hydrogen_is": "H on metal", "hydrogen": [{"nearest_O_Å": 2.494, "its_metals": "Ga at 1.56 Å (2 O)", "Bader_charge_e": -0.39}], "trapped_electrons": {"of_the_highest_filled_level": "Ga with 3 O has 22% (and gains 0.73 e), Ga with 2 O has 16% (and gains 0.73 e)", "closest_of_those_metals": "Ga–Ga at 2.48 Å, against 3.15 in the perfect film"}, "from_the_chosen_site_Å": 2.05, "film's_change": {"furthest_move": "Ga by 0.52 Å", "move_over_0.5_Å": "1 Ga", "bonds_broken": "3 Ga–O"}, "atoms_within_3.5_Å_xyz": "H 0.00 0.00 0.00; Ga 0.33 -1.52 0.06; O -1.85 -0.96 -1.37; O 0.76 1.44 -1.93; O -1.01 -0.60 2.26; O 1.71 -1.20 1.50; In -0.34 -0.13 -2.62; O 1.93 2.00 0.81; O -0.71 2.88 0.53; Ga 2.59 0.54 1.69; O -0.71 -3.02 0.70; Ga 0.09 2.97 -1.14; Ga -3.22 -0.03 -0.65; Ga -2.21 0.77 2.46", "H's_wavenumbers_cm⁻¹": [1876, 827, 670], "trapped_electrons'_Kohn–Sham_level_eV": {"r²SCAN": -0.46, "HSE06": -1.12, "DD-PBE0": -2.05, "HISS": -1.74, "HSE06, relaxed": -1.16}, "formation_energy_eV": {"r²SCAN": 5.13, "HSE06": 4.75, "DD-PBE0": 4.34, "HISS": 4.56, "HSE06, relaxed": 4.7}, "of_which_the_images'_correction_in_r²SCAN_eV": 0.12, "to_add_for_a_free_energy_eV": {"for its O, against 0.2 bar of O₂": {"100 °C": -0.41}, "for its H, against 0.05 bar of H₂": {"100 °C": 0.32}, "note": "Those two gases can't be in equilibrium together. In H₂, water sets a far lower potential for O, which wasn't calculated."}}], "level_(+1/−1)_from_the_conduction_edge_eV": {"r²SCAN": 1.17, "HSE06": 0.91, "DD-PBE0": 0.47, "HISS": 0.45, "HSE06, relaxed": 0.87}, "stable_charge_at_the_conduction_edge,_before_any_hop": {"r²SCAN": "+1", "HSE06": "+1", "DD-PBE0": "+1", "HISS": "+1", "HSE06, relaxed": "+1"}, "those_methods_agree_on_it": true, "notes": ["At charge +1, the film doesn't go back once the defect is undone, but in r²SCAN stays 0.73 eV over where it began.", "At charge 0, in r²SCAN, the highest filled level lies over the conduction edge or within 0.6 eV of it, so in a larger cell the band may take its electrons."], "note_on_the_runs": "A run of rough relaxations has up to four, with the time of all and the steps of the longest.", "run_times": ["rough r²SCAN relaxations of a search, in our DFT code, 65 runs (174 atoms): 63 to 2,599 s each on 4 vCPUs (AMD EPYC, AMD EPYC 9755, Intel Xeon).", "relaxations with a learned potential, and not DFT, 2 runs (174 atoms): 6 to 15 s each on one shared H100.", "r²SCAN relaxation and single point, in our DFT code, 6 runs (174 atoms): 302 to 1,161 s each on 8 vCPUs (AMD EPYC 9755, Intel Xeon).", "single points in HSE06, DD-PBE0, HISS, with the search for lower states, in our DFT code, 2 runs (174 atoms): 1,868 to 2,328 s each on 16 vCPUs (Intel Xeon).", "HSE06 relaxation and single point, in our DFT code, 3 runs (174 atoms): 455 to 1,232 s each on 16 vCPUs (AMD EPYC, Intel Xeon).", "single points in HSE06, DD-PBE0, HISS, with the search for lower states, in our DFT code, 3 runs (174 atoms): 44 to 160 s each on one H100.", "r²SCAN force constants by finite differences, in our DFT code, 3 runs (174 atoms): 456 to 574 s each on 8 vCPUs (AMD EPYC 9755, Intel Xeon).", "HSE06 relaxation and single point, in our DFT code, 2 runs (174 atoms): 39 to 68 s each on one H100.", "the molecule O₂ in each method, in our DFT code (2 atoms): 42 s on one H200.", "the molecule H₂ in each method, in our DFT code (2 atoms): 59 s on one H200.", "single points in r²SCAN, HSE06, DD-PBE0, HISS, with the search for lower states, in our DFT code (174 atoms): 2,889 s on 32 vCPUs (AMD EPYC).", "single points in HSE06, with the search for lower states, in our DFT code (174 atoms): 39 s on one H100."]}